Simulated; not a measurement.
{"formula": "MnIn2Zr2S6", "space_group": "C2/m", "property": "effective masses", "method": {"name": "r²SCAN without spin–orbit coupling or phonons, as the bare bands' conductivity masses, averaged over each edge's carriers at 300 K", "program": "The DFT code and BoltzTraP2 26.3.1", "known_error": "We have no test on magnets, whose masses depend strongly on the functional."}, "notes": ["A carrier's mass is the harmonic mean over directions.", "The distance to the next band is the least at one k-point, among the states within 0.1 eV of the edge.", "Spin–orbit coupling on its heavy atoms can change the masses markedly.", "The moments are held in their order, which a real crystal may have lost at 300 K. Another order, even of nearly the same energy, can halve or double a heavy mass.", "The remaining notes are on the crystal's structure and ground state.", "r²SCAN can choose the wrong magnetic order, or give one to a crystal that really has none."], "caution": "The crystal's structure or ground state is in some doubt; see the notes after the results.", "structure": {"cell": {"a": 6.409, "b": 11.139, "c": 7.728, "beta": 105.7}, "sites": [["Mn", "2a", 0, 0, 0], ["In", "4h", 0, 0.1645, 0.5], ["Zr", "4g", 0, 0.3334, 0], ["S", "4i", 0.2704, 0, 0.8084], ["S", "8j", 0.2338, 0.1708, 0.1968]], "relaxed_in": "r²SCAN", "starting_structure": "a calculated one from the Alexandria database"}, "values": {"electron_mass_mₑ": 0.98, "electron_masses_by_direction_mₑ": {"along a": 0.47, "along b": 1.3, "normal to the ab plane": 6.5}, "electron_density_of_states_mass_mₑ": 2.8, "effective_density_of_conduction_states_at_300_K_per_cm3": 1.2e+20, "distance_to_the_next_conduction_band_of_its_spin_eV": 0.11, "hole_mass_mₑ": 0.41, "hole_masses_by_direction_mₑ": {"at 3° from the normal to the ab plane": 0.19, "at 3° from a": 0.64, "along b": 2.2}, "hole_density_of_states_mass_mₑ": 0.66, "effective_density_of_valence_states_at_300_K_per_cm3": 1.3e+19, "distance_to_the_next_valence_band_of_its_spin_eV": 0.49}, "ground_state": {"method": "r²SCAN", "program": "dft", "energy_above_hull_meV_per_atom": 40, "magnetic_order": "antiferromagnetic"}, "notes_on_the_results": {"notes": ["The magnetic cell is twice as large as the crystal's primitive cell. That folds the bands, so the next band can be the same one, brought from another wavevector.", "The remaining notes are on the crystal's structure and ground state.", "Without a U, the gap in r²SCAN of a compound with moments on an open d shell can be several times too narrow."]}, "run_times": {"this_property": ["r²SCAN single point with band energies, 6 runs (22 atoms, 80 k-points, spin-polarised): from 28 s (bands at 39 k-points) to 2.8 min (bands at 320 k-points) on 16 vCPUs, summing to 10 min.", "BoltzTraP2, band interpolation and Boltzmann transport (22 atoms, 12 bands, 790 irreducible k-points): 26 s on 4 vCPUs (Intel Xeon).", "Together these used 2.7 vCPU-hours."]}}